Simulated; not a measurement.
{"material": "amorphous SiO₂/largely crystalline HfO₂ with an oxide layer of 75% Sr and 25% Ga", "family": "dipole layers between amorphous silica and largely crystalline hafnia", "design": {"dopant": "Sr", "codopant": "Ga", "share": 25}, "added_cations_1e14_per_cm2": {"Ga": 1.81, "Sr": 5.44}, "method": "Learned potentials made this structure. NEP89 quenched the two films, and PET-MAD relaxed them, and then, with every mass set to 25 u, melted the middle of the stack at 5000 K, held it at 3200 K for 4.5 ps, cooled it to 1400 K in 9 ps and then to 100 K, and relaxed it. r²SCAN at 500 eV (PAW, Γ point, dipole correction) then relaxed it for up to 12 steps, towards 0.12 eV/Å. Atoms tagged 0 stayed where the potentials put them, and those tagged 2 moved as one body. The undoped stacks' and crystalline oxides' values were calculated beforehand in the DFT code, with the same PAW files. A threshold shift is the vacuum step of a blank, which is the same stack with a layer of HfO₂, less this stack's.", "check_against_measurements": "This method missed its check: for six elements, differences between mean shifts were 0.32 V off, where 0.25 was allowed and predicting no change gives 0.44. That supports a large change's direction, and not its size. The other quantities are unchecked. No measured shift was compared for Ga. Measured with Sr alone, in other stacks: the most negative of five caps of unknown dose (Kirsch et al., Applied Physics Letters, 2008), whose shifts were 0.25 to 0.6 V in size (Sivasubramani et al., VLSI Symposium 2007).", "limits": "There is no silicon channel, gate metal or fixed charge, and the layer was put at the interface by hand. The potentials have no explicit long-range electrostatics. PET-MAD's energies favour large dipoles more than r²SCAN's do, so it probably exaggerates differences between layers. The slab's free faces can set its gap. The melt's height is fixed by an assumed volume for each oxide, which the added thickness mostly repeats.", "note": "This is one small glass. Its step scatters from glass to glass by 0.6 to 1.2 V, depending on the layer, so only the mean of many is a prediction. A state's shares are as the DFT code divides it among the atoms, and another division would give other shares.", "zero_of_the_shifts": "The blank only adds HfO₂ to HfO₂, which should shift nothing, yet its vacuum step lies 0.26 ± 0.05 V from that of the stack with no layer, for an unknown cause. So the zero of these shifts is unsure by about that much, and those from the blank were mostly more negative than the measured ones.", "threshold_shift_of_all_cells_V": {"mean": -0.777, "standard_error": 0.074, "cells": 128, "mean_from_the_stack_with_no_layer": -0.512}, "r2SCAN": {"vacuum_step_hafnia_less_silica_eV": -0.179, "slab_gap_eV": 3.966, "highest_filled_state_shares": {"O": 0.94, "Si": 0.0, "Hf": 0.05, "Sr": 0.0, "Ga": 0.0}, "lowest_empty_state_shares": {"O": 0.64, "Si": 0.16, "Hf": 0.04, "Sr": 0.08, "Ga": 0.07}, "threshold_shift_V": -1.448, "largest_force_left_eV_per_angstrom": 0.101, "dopants": {"Ga": {"effective_coordination_number": 4.54, "oxygen_bond_angstrom": 1.902, "share_of_its_oxygens_on_Si": 0.29, "share_of_its_oxygens_on_Hf": 0.86}, "Sr": {"effective_coordination_number": 4.8, "oxygen_bond_angstrom": 2.516, "share_of_its_oxygens_on_Si": 0.52, "share_of_its_oxygens_on_Hf": 0.56}}, "Si_O_Si_bridges": 41, "oxygens_on_one_Si": 14, "O_O_bonds": 0}, "structure_from_the_learned_potentials": {"cell_angstrom": [10.5, 10.5, 29.0], "elements": "O O O Si O Si Si Si O O O O O O Si O Si Si O O O O O O Si O Si O O Si Si Si O Si O O O Si Si O O O O O O O O Si O O O Si O Si O O O O O O Si O Si O Si O Si O Si O Si O O O O O O O Hf O O O O O O Hf Hf Hf O Hf O Hf O O Hf O O O O O O O O O O Hf O O Hf O O O O Hf O Hf Hf O O O O Hf O Hf O O Hf O O O Hf Hf O O Hf Hf Hf Hf O Hf Hf O O Hf O Sr Sr Sr O O Ga O Ga O Sr Sr Sr O O O O", "tags": "10100011111111100111100011000101010111110011101110101110000000100111000011211211212212221111122212121121122211221111222221211221111121222221222111111111111111111", "positions_angstrom": [[6.318, 7.478, 11.438], [4.009, 0.845, 5.748], [10.474, 0.498, 11.205], [4.506, 9.771, 5.863], [3.148, 3.468, 6.216], [2.521, 4.906, 6.812], [3.303, 5.008, 9.766], [9.353, 2.933, 9.184], [1.531, 9.714, 17.625], [2.68, 4.434, 13.315], [7.186, 2.638, 13.792], [8.896, 9.624, 12.864], [9.662, 5.692, 10.83], [7.674, 0.541, 11.052], [2.594, 9.892, 16.33], [4.399, 2.02, 8.108], [7.486, 9.611, 6.055], [3.907, 1.948, 9.711], [3.336, 1.926, 13.337], [2.53, 1.145, 10.251], [6.812, 5.131, 14.687], [7.993, 0.663, 5.914], [10.472, 0.589, 6.298], [8.596, 8.468, 5.64], [6.083, 0.169, 11.098], [7.095, 5.496, 9.88], [9.773, 7.464, 6.196], [3.448, 8.718, 5.152], [9.188, 4.302, 8.326], [1.007, 1.682, 10.767], [3.411, 1.947, 6.811], [8.237, 4.894, 10.844], [0.634, 7.739, 5.307], [2.035, 2.853, 13.434], [2.069, 1.305, 7.469], [1.823, 5.378, 10.285], [1.026, 6.434, 12.505], [9.033, 10.127, 11.375], [2.332, 6.061, 13.464], [5.593, 10.211, 12.564], [2.666, 6.396, 6.104], [0.243, 10.16, 8.694], [9.054, 8.999, 10.155], [3.608, 3.467, 10.213], [3.548, 7.043, 13.296], [9.349, 5.873, 6.124], [5.697, 9.794, 9.797], [0.661, 6.318, 10.915], [0.764, 7.738, 10.113], [8.902, 1.745, 8.192], [5.168, 1.551, 10.689], [9.834, 4.478, 6.837], [4.511, 5.788, 10.488], [7.754, 4.129, 13.799], [0.384, 2.594, 9.584], [1.863, 9.152, 6.992], [10.144, 7.732, 7.773], [6.03, 9.548, 5.282], [9.42, 3.087, 6.032], [0.948, 4.583, 6.986], [9.185, 1.55, 6.592], [3.348, 5.159, 8.169], [5.928, 6.625, 10.194], [7.209, 9.273, 7.618], [2.166, 7.961, 5.878], [9.36, 4.136, 14.161], [10.275, 8.64, 9.153], [8.483, 3.308, 10.49], [1.078, 0.036, 7.354], [4.611, 9.432, 7.461], [5.838, 8.989, 8.416], [5.655, 7.423, 8.804], [8.832, 9.321, 18.635], [1.042, 2.622, 14.676], [1.737, 4.338, 23.795], [3.657, 0.606, 16.641], [10.354, 2.599, 17.981], [4.176, 0.829, 23.845], [7.067, 2.469, 19.707], [2.916, 3.623, 17.357], [1.772, 2.591, 21.839], [8.358, 4.082, 19.597], [1.736, 0.838, 23.792], [6.989, 7.832, 23.796], [0.732, 7.906, 20.193], [5.614, 4.332, 22.322], [0.366, 4.334, 22.32], [8.282, 6.081, 23.42], [0.523, 4.599, 20.087], [9.928, 2.722, 15.901], [1.841, 9.923, 14.945], [1.996, 6.307, 19.777], [8.665, 6.311, 18.274], [4.179, 4.331, 23.846], [5.614, 0.83, 22.323], [9.427, 0.834, 23.848], [5.694, 9.444, 18.225], [1.774, 9.582, 21.838], [6.088, 5.811, 18.069], [9.43, 4.333, 23.846], [3.337, 0.498, 19.421], [3.274, 7.844, 19.224], [9.745, 2.586, 22.03], [0.363, 4.525, 16.398], [6.32, 7.538, 16.138], [8.28, 9.581, 23.421], [9.75, 9.586, 22.032], [4.497, 2.581, 22.032], [7.162, 9.725, 19.686], [5.429, 2.693, 18.299], [7.024, 6.083, 21.837], [9.748, 6.083, 22.026], [3.588, 8.581, 16.348], [4.815, 7.694, 17.529], [0.546, 0.523, 19.905], [9.928, 4.636, 18.376], [8.279, 2.583, 23.423], [4.499, 9.58, 22.03], [7.025, 9.577, 21.839], [6.989, 4.335, 23.793], [1.738, 7.832, 23.789], [4.858, 0.768, 18.195], [1.775, 6.08, 21.834], [9.438, 0.735, 18.452], [9.09, 6.78, 15.482], [4.499, 6.08, 22.03], [0.363, 0.836, 22.322], [7.318, 1.065, 18.139], [5.819, 0.803, 20.231], [5.896, 4.362, 20.199], [1.972, 9.561, 19.665], [4.489, 4.452, 18.341], [9.43, 7.831, 23.842], [8.468, 1.013, 20.21], [0.366, 7.832, 22.318], [5.617, 7.83, 22.323], [3.03, 6.08, 23.418], [3.029, 2.582, 23.421], [4.179, 7.83, 23.846], [7.23, 5.887, 19.77], [3.03, 9.579, 23.42], [7.022, 2.581, 21.84], [6.986, 0.831, 23.793], [7.516, 5.912, 16.453], [3.28, 4.773, 19.806], [1.953, 2.56, 19.419], [5.048, 3.34, 12.511], [5.887, 7.416, 13.655], [3.806, 5.96, 17.04], [8.444, 4.044, 16.722], [2.145, 5.173, 16.68], [9.321, 0.881, 16.26], [10.292, 5.567, 14.925], [6.468, 7.775, 20.093], [10.255, 8.089, 17.185], [7.602, 0.335, 14.35], [3.035, 10.016, 12.984], [7.559, 4.834, 12.325], [1.586, 6.128, 14.954], [1.063, 6.128, 18.002], [1.184, 2.64, 12.047]]}, "structure_after_r2SCAN": {"cell_angstrom": [10.5, 10.5, 29.0], "elements": "O O O Si O Si Si Si O O O O O O Si O Si Si O O O O O O Si O Si O O Si Si Si O Si O O O Si Si O O O O O O O O Si O O O Si O Si O O O O O O Si O Si O Si O Si O Si O Si O O O O O O O Hf O O O O O O Hf Hf Hf O Hf O Hf O O Hf O O O O O O O O O O Hf O O Hf O O O O Hf O Hf Hf O O O O Hf O Hf O O Hf O O O Hf Hf O O Hf Hf Hf Hf O Hf Hf O O Hf O Sr Sr Sr O O Ga O Ga O Sr Sr Sr O O O O", "tags": "10100011111111100111100011000101010111110011101110101110000000100111000011211211212212221111122212121121122211221111222221211221111121222221222111111111111111111", "positions_angstrom": [[6.55, 7.473, 11.348], [4.009, 0.845, 5.748], [10.548, 0.639, 11.226], [4.506, 9.771, 5.863], [3.148, 3.468, 6.216], [2.521, 4.906, 6.812], [3.382, 5.039, 9.769], [9.394, 2.929, 9.171], [2.217, 10.524, 17.372], [3.022, 4.79, 12.986], [7.688, 3.094, 14.212], [8.869, 9.929, 12.939], [9.745, 5.735, 10.792], [7.766, 0.638, 10.897], [3.188, 10.686, 16.016], [4.399, 2.02, 8.108], [7.486, 9.611, 6.055], [3.965, 2.001, 9.71], [3.578, 2.242, 13.109], [2.6, 1.186, 10.26], [7.241, 5.817, 14.564], [7.993, 0.663, 5.914], [10.472, 0.589, 6.298], [8.596, 8.468, 5.64], [6.186, 0.273, 10.995], [7.183, 5.467, 9.81], [9.773, 7.464, 6.196], [3.448, 8.718, 5.152], [9.188, 4.302, 8.326], [1.089, 1.8, 10.752], [3.411, 1.947, 6.811], [8.329, 4.92, 10.806], [0.634, 7.739, 5.307], [2.326, 3.221, 13.21], [2.069, 1.305, 7.469], [1.921, 5.451, 10.306], [1.114, 6.581, 12.462], [9.093, 10.278, 11.418], [2.684, 6.416, 13.115], [5.665, 10.329, 12.435], [2.666, 6.396, 6.104], [0.243, 10.16, 8.694], [9.159, 9.046, 10.277], [3.646, 3.503, 10.195], [3.718, 7.514, 12.683], [9.349, 5.873, 6.124], [5.723, 9.843, 9.759], [0.725, 6.374, 10.87], [0.836, 7.766, 10.045], [8.902, 1.745, 8.192], [5.293, 1.656, 10.6], [9.834, 4.478, 6.837], [4.638, 5.763, 10.465], [8.081, 4.608, 13.854], [0.448, 2.624, 9.511], [1.863, 9.152, 6.992], [10.144, 7.732, 7.773], [6.03, 9.548, 5.282], [9.42, 3.087, 6.032], [0.948, 4.583, 6.986], [9.185, 1.55, 6.592], [3.348, 5.159, 8.169], [6.037, 6.61, 10.163], [7.209, 9.273, 7.618], [2.166, 7.961, 5.878], [9.718, 4.783, 13.951], [10.28, 8.659, 9.168], [8.587, 3.323, 10.506], [1.078, 0.036, 7.354], [4.611, 9.432, 7.461], [5.838, 8.989, 8.416], [5.655, 7.423, 8.804], [9.418, 10.128, 18.312], [1.404, 3.202, 14.505], [2.412, 5.248, 23.433], [4.23, 1.432, 16.267], [10.835, 3.426, 17.741], [4.85, 1.739, 23.483], [7.71, 3.367, 19.322], [3.544, 4.45, 17.005], [2.447, 3.502, 21.476], [8.98, 5.015, 19.324], [2.41, 1.748, 23.43], [7.663, 8.743, 23.434], [1.409, 8.797, 19.834], [6.288, 5.243, 21.96], [1.04, 5.245, 21.958], [8.956, 6.992, 23.058], [1.17, 5.512, 19.716], [10.313, 3.442, 15.697], [2.188, 10.538, 14.79], [2.587, 7.161, 19.399], [9.26, 7.21, 17.93], [4.853, 5.241, 23.484], [6.288, 1.741, 21.961], [10.101, 1.744, 23.486], [6.268, 10.345, 17.817], [2.449, 10.493, 21.476], [6.655, 6.775, 17.725], [10.104, 5.243, 23.483], [3.979, 1.421, 19.064], [3.932, 8.712, 18.837], [10.419, 3.496, 21.668], [0.88, 5.224, 16.082], [6.98, 8.491, 15.788], [8.954, 10.491, 23.059], [10.424, 10.496, 21.67], [5.171, 3.491, 21.67], [7.745, 10.616, 19.31], [6.079, 3.598, 17.901], [7.698, 6.994, 21.474], [10.422, 6.994, 21.664], [4.254, 9.424, 15.88], [5.403, 8.563, 17.205], [1.231, 1.39, 19.603], [10.493, 5.521, 18.035], [8.953, 3.493, 23.06], [5.173, 10.49, 21.668], [7.699, 10.488, 21.477], [7.663, 5.245, 23.43], [2.412, 8.742, 23.427], [5.472, 1.688, 17.816], [2.449, 6.99, 21.471], [10.154, 1.509, 18.245], [9.723, 7.521, 15.139], [5.173, 6.991, 21.667], [1.037, 1.747, 21.96], [7.894, 1.876, 17.777], [6.438, 1.726, 19.86], [6.516, 5.259, 19.816], [2.702, 10.417, 19.361], [5.117, 5.341, 17.962], [10.104, 8.742, 23.48], [9.072, 1.881, 19.864], [1.04, 8.742, 21.955], [6.291, 8.741, 21.96], [3.704, 6.99, 23.056], [3.703, 3.493, 23.059], [4.853, 8.74, 23.484], [7.833, 6.797, 19.42], [3.704, 10.49, 23.058], [7.696, 3.492, 21.477], [7.66, 1.742, 23.43], [8.115, 6.811, 16.133], [3.908, 5.664, 19.42], [2.558, 3.454, 19.066], [5.434, 3.464, 12.447], [6.042, 8.063, 13.475], [4.391, 6.824, 16.646], [8.937, 4.909, 16.532], [2.707, 5.95, 16.339], [9.992, 1.516, 16.103], [10.799, 6.209, 14.548], [7.02, 8.683, 19.738], [10.928, 9.002, 16.704], [8.046, 0.642, 14.897], [3.18, 10.257, 12.735], [7.647, 4.862, 12.274], [2.17, 6.704, 14.648], [1.654, 6.985, 17.596], [1.336, 2.859, 11.936]]}, "run_times": ["melt and quench of 2 cells with the learned potential PET-MAD, 64 runs (161 atoms): 2,079 to 7,228 s each on 4 vCPUs (AMD EPYC, Intel Xeon).", "r²SCAN relaxation, 128 runs (161 atoms): 100 to 903 s each on 16 vCPUs (AMD EPYC, Intel Xeon).", "HSE06 single point, 4 runs (161 atoms): 386 to 603 s each on 16 vCPUs (AMD EPYC)."]}